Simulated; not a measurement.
{"formula": "Ru2GaGe", "space_group": "Fm-3m", "property": "Mössbauer parameters", "of": {"nucleus": "99Ru"}, "method": {"name": "r²SCAN", "program": "dft", "known_error": "In our tests its isomer shifts missed 11 measured ones by 0.06 mm/s on average, of a range of 1.9."}, "notes": ["The parameters are for atoms at rest. Velocities are for the γ ray of 89.4 keV.", "The isomer shift is against Ru metal, from the density at the nucleus by a straight line that is fitted to the measured shifts of 11 sites. Four of those are complex ions, which we calculated in salts of our own choice."], "values": {"sites": {"Ru": {"isomer_shift_mm_per_s": -0.62, "quadrupole_coupling_mm_per_s": 0}}}, "structure": {"cell": {"a": 5.997}, "sites": [["Ru", "8c", 0.25, 0.25, 0.25], ["Ga", "4a", 0, 0, 0], ["Ge", "4b", 0.5, 0.5, 0.5]], "relaxed_in": "r²SCAN", "starting_structure": "a calculated one from the Open Quantum Materials Database"}, "ground_state": {"method": "r²SCAN", "program": "dft", "energy_above_hull_meV_per_atom": 1, "magnetic_order": "none"}, "notes_on_the_results": {"notes": ["By Löwdin's projections, Ru's d orbitals hold 7.56 electrons. These counts move charge from anions to cations, so they compare only between sites with like neighbours, and to about 0.03 electron."]}, "run_times": {"this_property": ["r²SCAN single point with electric field gradients, 2 runs (4 atoms): 11 s (19×19×19 k-mesh) and 25 s (26×26×26 k-mesh) on 4 vCPUs (AMD EPYC).", "r²SCAN single point (4 atoms, 16×16×16 k-mesh): 9 s on 4 vCPUs (AMD EPYC).", "Together these used 3.0 vCPU-minutes."]}}